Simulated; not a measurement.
{"formula": "K2BaNpF8", "space_group": "I-4m2", "property": "refractive index and optical absorption", "method": {"name": "r²SCAN by independent particles, moved to HSE06's gap, without excitons, local fields, phonons or spin–orbit coupling", "program": "dft", "known_error": "We have no test on magnets, and in our tests on 54 other crystals with direct gaps over 1.2 eV, it missed the refractive index measured below the gap by 3% on average."}, "notes": ["Spin–orbit coupling, which is left out, splits a partly filled f shell, and may change the gap and this spectrum markedly.", "The onsets share the error of HSE06's gap. We have no test on such magnets, and in our tests on four magnetic dioxides of actinides HSE06 missed the measured gap by 0.3 eV on average.", "Coordinates of k are in the reciprocal axes of the conventional cell.", "The remaining notes are on the crystal's structure and ground state.", "A partly filled 5f shell has several states in r²SCAN, and a calculation can end in one that is up to 0.1 eV per atom above the lowest, with another gap and another ranking of the magnetic orders.", "The ground state's moments on neptunium are the spins alone, without the orbital moments that spin–orbit coupling brings. The real moments on neptunium, and their order, may be quite different, or they may vanish.", "r²SCAN puts the filled 5f levels of neptunium too high and the empty ones too low, so the real gap may be much wider than r²SCAN's, as it was by 1.5 to 2 eV in our tests of three dioxides.", "With spin–orbit coupling a gap in r²SCAN is usually too narrow, so it needn't be nearer the real one than the gap without.", "r²SCAN can choose the wrong magnetic order, or give one to a crystal that really has none."], "caution": "Some of these results are doubtful; see the notes after them.", "structure": {"cell": {"a": 5.99, "c": 11.73}, "sites": [["K", "2a", 0, 0, 0], ["K", "2c", 0, 0.5, 0.25], ["Ba", "2b", 0, 0, 0.5], ["Np", "2d", 0, 0.5, 0.75], ["F", "16j", 0.2178, 0.2778, 0.6369]], "relaxed_in": "r²SCAN", "starting_structure": "a calculated one from the Alexandria database"}, "values": {"refractive_index_at_long_wavelengths": 1.48, "electronic_permittivity": 2.19, "refractive_index_at_589_nm": 1.49, "birefringence_at_long_wavelengths": 0.005, "birefringence_at_589_nm": 0.005, "abbe_number": 85, "onset_of_direct_absorption_at_1_per_μm_eV": 6.93, "onset_above_band_gap_eV": 2.78, "onset_of_direct_absorption_at_10_per_μm_eV": 7.1, "direct_absorption_at_589_nm_per_μm": 0, "efficiency_of_an_ideal_solar_cell_0.5_μm_thick_by_direct_absorption_percent": 0.0}, "ground_state": {"method": "r²SCAN", "program": "dft", "energy_above_hull_meV_per_atom": 4, "magnetic_order": "ferromagnetic", "kind_of_order_is_decided_in_this_method": false}, "notes_on_the_results": {"notes": ["Every transition is moved up by 2.36 eV, which makes the least direct gap 4.16 eV, as in HSE06. That is also its band gap, to within 0.02 eV.", "The transition across r²SCAN's least direct gap, at the zone-boundary point k = (0, 0, 1), is forbidden or nearly so: its Kane energy 2|p|²/m is under 0.01 eV. No transition at that point up to 3.0 eV higher has a mean Kane energy of 1 eV.", "Direct absorption that is under 1 per μm, but can still matter in a thick piece, begins at the least direct gap of 4.16 eV.", "The polarisations' onsets lie close together: their spread, from where one reaches 1 per μm to where all do, is 0.07 eV.", "Up to 11 eV, the mean ε₂, smoothed by 0.1 eV, has 5 peaks, of which the lowest in energy and the most prominent are 0.57 at 7.3 eV, 1.1 at 8.9 eV, 0.71 at 9.8 eV and 1.1 at 10.6 eV.", "The shift exceeds the gap that it corrects, so the strength of the absorption near the edge is uncertain. Where that absorption is strong, the index is uncertain too, even at long wavelengths. In a magnet one shift for all transitions is crude, and those within an ion's own shell, which colour many such crystals, are missing. With Np, spin–orbit coupling could lower the edge by anything from almost nothing to about 1.2 eV, and no value from this spectrum is corrected for that. If p, d or f levels of Np form a band edge, spin–orbit coupling mixes them, which can brighten a weak or forbidden transition, though not one that parity forbids. r²SCAN misplaces the f levels of Np, so the transitions from or to them are unreliable.", "The remaining notes are on the crystal's structure and ground state.", "The magnetic order is undecided, since the lowest states are too close to rank with confidence."]}, "run_times": {"this_property": ["HSE06 single point with band energies, 2 runs (12 atoms, 32 k-points, bands at 6 k-points, spin-polarised): 1.7 min each on 16 vCPUs (AMD EPYC).", "PBEsol+U single point, 2 runs (12 atoms, 16 k-points, spin-polarised): 6 to 7 s each on 4 vCPUs (AMD EPYC).", "PBEsol+U search for the lowest filling of the orbitals (12 atoms, 16 k-points, spin-polarised, light settings): 22 s on 4 vCPUs (AMD EPYC).", "r²SCAN single point with independent-particle optics, 2 runs (12 atoms, 200 k-points, spin-polarised): 47 s (1 k-point for the optics, 36 empty bands) and 7.2 min (60 empty bands, k·p interpolation between the k-points) on 4 vCPUs (AMD EPYC).", "Together these used 89 vCPU-minutes."]}}